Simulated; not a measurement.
{"formula": "NaLaSiO4", "space_group": "Pnma", "property": "spin–orbit splittings at the band edges", "method": {"name": "r²SCAN with spin–orbit coupling", "program": "dft", "known_error": "In our tests on 11 semiconductors with no atom heavier than tellurium, r²SCAN's split-off energies were typically 5% under the measured ones (in Carrier and Wei, arXiv:cond-mat/0403409), while its gaps are usually too narrow, and its spin splittings have had only one test against measurement (Sakano et al., arXiv:1205.3005)."}, "notes": ["The bands, and so the gap, were made self-consistent with spin–orbit coupling, with no atom moved.", "The crystal has an inversion, which with time reversal keeps every level twofold, so no band's spins are split.", "Coordinates of k are in the reciprocal axes of the conventional cell.", "The remaining notes are on the crystal's structure and ground state.", "The gap in r²SCAN is typically 20 to 30% too narrow, by our tests."], "values": {"r²SCAN_gap_without_the_coupling_eV": 5.05, "r²SCAN_gap_with_the_coupling_eV": 5.05, "valence_top_at": "near k = (0.17, 0, 0)", "conduction_bottom_at": "Γ", "valence_spin_splitting_meV": 0, "valence_spin_splitting_coefficient_α_eV_Å": 0, "conduction_spin_splitting_meV": 0, "conduction_spin_splitting_coefficient_α_eV_Å": 0}, "structure": {"cell": {"a": 7.084, "b": 5.466, "c": 9.631}, "sites": [["Na", "4c", 0.1631, 0.25, 0.0559], ["La", "4c", 0.5015, 0.25, 0.8061], ["Si", "4c", 0.227, 0.25, 0.4161], ["O", "4c", -0.0029, 0.25, 0.4307], ["O", "4c", 0.3191, 0.25, 0.5723], ["O", "8d", 0.2081, 0.5043, 0.8347]], "relaxed_in": "r²SCAN", "starting_structure": "a calculated one from the Materials Project"}, "ground_state": {"method": "r²SCAN", "program": "dft", "energy_above_hull_meV_per_atom": 7, "magnetic_order": "none"}, "notes_on_the_results": {"notes": ["Without the coupling, neither edge is a threefold level that lies clear of the other bands, so no split-off energy is given.", "The remaining notes are on the crystal's structure and ground state.", "The crystal lies 7 meV per atom above another structure of this formula, one from the Materials Project in space group Pna2_1."]}, "run_times": {"this_property": ["r²SCAN+SOC single point with band energies (28 atoms, 36 k-points, with a search for the band edges over many further k-points): 31 s on 16 vCPUs (Intel Xeon)."]}}